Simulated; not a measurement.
{"material": "amorphous Ge₇Se₆₂Te₃₁", "nominal_atomic_percent": {"Ge": 7.0, "Se": 62.0, "Te": 31.0}, "how_its_cells_were_made": "A learned potential (a NEP) cooled 6 melts of about 100 atoms (starting temperature 1200 K) at 0.7 K/ps, under 0.3 GPa, and another, PET-MAD, annealed them. VASP, in r²SCAN+rVV10 without spin, then relaxed each glass's atoms and volume at 0 K. The melts were cooled under a load, which was chosen to bring six trial glasses near their measured densities. So fast a quench leaves more disorder than a real glass has, and the composition may really crystallise or unmix.", "cell": "Number 3 of 6. One cell's values scatter about the glass's.", "atoms_in_the_cell": {"Ge": 7, "Se": 62, "Te": 31}, "structure": {"method": "A learned potential's quench, last relaxed in r²SCAN+rVV10 by our DFT code.", "cubic_cell_side_angstrom": 14.822, "positions_angstrom": {"Ge": [[9.53, 8.82, 3.92], [0.79, 12.41, 1.61], [11.27, 0.14, 4.06], [5.84, 3.1, 7.23], [13.55, 0.91, 11.09], [8.47, 1.83, 5.19], [14.44, 13.77, 13.99]], "Se": [[13.11, 2.99, 8.44], [13.35, 13.5, 11.91], [6.11, 1.79, 5.26], [0.77, 1.3, 9.91], [0.65, 7.01, 0.12], [14.22, 7.79, 11.41], [6.65, 9.13, 12.33], [7.38, 7.95, 3.38], [1.81, 10.77, 7.09], [1.99, 6.7, 6.48], [1.23, 10.64, 3.1], [1.56, 10.89, 11.08], [2.38, 6.23, 11.72], [10.63, 7.75, 5.64], [4.42, 10.7, 1.54], [12.66, 13.24, 4.73], [13.34, 12.52, 0.89], [6.87, 8.96, 6.55], [4.99, 12.34, 11.46], [14.28, 5.16, 14.22], [7.61, 12.39, 14.49], [7.6, 7.63, 13.99], [4.35, 1.5, 1.82], [5.19, 12.47, 5.98], [9.49, 3.14, 3.49], [11.82, 2.36, 4.92], [5.75, 5.39, 6.53], [3.91, 2.4, 8.47], [4.97, 10.05, 5.85], [9.44, 2.79, 7.16], [1.75, 3.82, 1.9], [13.11, 2.21, 13.05], [9.26, 11.13, 4.33], [11.76, 1.41, 9.62], [10.84, 8.5, 1.9], [11.22, 6.75, 12.13], [8.72, 7.97, 9.39], [3.05, 1.44, 12.92], [11.93, 6.66, 8.61], [13.36, 5.65, 5.6], [2.24, 0.01, 11.23], [6.32, 4.76, 2.72], [11.56, 5.19, 10.39], [3.6, 0.35, 7.36], [9.43, 0.2, 13.56], [14.39, 3.5, 2.81], [7.62, 2.54, 8.68], [13.72, 1.81, 6.45], [14.49, 11.59, 7.51], [4.3, 5.47, 12.89], [5.65, 4.22, 11.43], [11.4, 0.27, 1.67], [14.72, 1.27, 14.51], [1.53, 14.53, 2.38], [2.53, 1.43, 5.5], [10.32, 10.6, 0.94], [9.91, 9.97, 9.91], [1.75, 12.69, 14.23], [13.62, 5.65, 3.16], [4.19, 13.16, 4.0], [9.03, 14.42, 4.68], [6.58, 8.73, 8.96]], "Te": [[2.39, 9.42, 9.23], [0.58, 14.72, 4.79], [13.08, 9.55, 6.63], [0.57, 4.5, 11.92], [10.56, 10.67, 6.68], [3.4, 9.08, 14.63], [5.94, 3.07, 0.67], [3.28, 7.15, 3.54], [4.58, 6.96, 1.07], [0.59, 4.42, 6.33], [3.91, 6.24, 8.06], [6.93, 10.43, 1.36], [14.45, 7.21, 8.92], [9.5, 3.99, 14.55], [13.87, 10.31, 11.29], [5.58, 1.79, 12.49], [3.35, 4.42, 3.79], [7.84, 12.9, 8.44], [5.84, 14.11, 9.78], [8.35, 6.09, 1.77], [10.65, 10.11, 13.27], [5.84, 14.22, 2.28], [8.37, 11.0, 11.86], [5.34, 13.34, 13.83], [8.75, 5.95, 12.38], [10.08, 13.31, 10.01], [11.56, 13.27, 7.41], [13.73, 9.48, 2.8], [8.89, 2.33, 12.35], [9.16, 1.42, 1.28], [14.03, 9.15, 0.07]]}}, "density": {"method": "The volume that VASP's r²SCAN+rVV10 gave after the learned potential's quench.", "known_error": "It was about 4% under the measured density in 32 chalcogenide glasses and films.", "g_per_cm3": 4.77}, "thermal_conductivity": {"method": "Calculated by the harmonic theory of Allen and Feldman, in r²SCAN+rVV10 without spin, by our plane-wave PAW DFT code. That relaxed the cell's atoms again at its volume, to 0.003 eV/Å, and found its force constants by perturbation theory, at 300 eV and Γ. They were interpolated to 4×4×4 wavevectors, with the long-ranged forces of the Born charges. A mode's diffusivity sums its couplings to the others by the heat flux, and we gave that sum's delta function a Gaussian's standard deviation of 0.31 meV, which is four spacings of the lower half of the modes. The modes have Bose–Einstein statistics, and the structure is frozen at every temperature. Anharmonicity, the long free paths of sound waves, any electrons' heat and a film's interfaces are left out.", "known_error": "It usually reads low, and it failed its check on changes. For about 35 chalcogenide glasses and films at room temperature, it gave a median of about 0.75 of the measured value, and 0.6 to 1.15 for eight in ten. Most bulk selenides read about 0.7, as did Ge₂Sb₂Te₅, the best-measured film, while one laboratory's films and two Te-rich glasses mostly read high. It followed the changes among bulk Ge–Ga–Se glasses, but among like tellurides it did worse than assuming none. Other temperatures are unchecked, and many such glasses soften or crystallise below 600 K.", "at_300_k_w_per_m_k": 0.133, "along_x_y_and_z_at_300_k_w_per_m_k": [0.132, 0.127, 0.139], "by_temperature_w_per_m_k": {"100 K": 0.125, "150 K": 0.13, "200 K": 0.131, "250 K": 0.132, "300 K": 0.133, "400 K": 0.133, "500 K": 0.133, "600 K": 0.134}}, "dielectric_response": {"method": "Perturbation theory in r²SCAN+rVV10 by our DFT code, on one shifted k-point, with the ions' part from the harmonic modes at Γ. One soft mode can dominate that part in a cell.", "known_error": "These weren't checked against measurements, and defect levels in a quenched cell's gap can inflate them. In 99 chalcogenide cells the electronic constant was a median 6% above that of a method in VASP, and the static one 9%. In this cell, the program warned that the k-points may be too few for this response.", "electronic_dielectric_constant": 10.8, "static_dielectric_constant": 21.3, "mean_born_charges_e": {"Ge": 2.55, "Se": -0.71, "Te": 0.85}}, "run_times": ["r²SCAN+rVV10 relaxation, perturbation theory with a field and Allen–Feldman sums in our DFT code (100 atoms): 3,520 s on 16 vCPUs (AMD EPYC)."]}